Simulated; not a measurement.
{"formula": "SrCa3Ag4", "space_group": "P4/mmm", "property": "orbital make-up of the electronic states", "method": {"name": "r²SCAN, with Löwdin's projections of the states", "program": "our DFT code", "known_error": "In our tests on 61 crystals, our DFT code and VASP agreed within 0.05 eV on a centre and 1 point on a share nine times in ten, but another choice of orbitals often changes a share by 10 to 60% of itself, and typically moves a centre by 0.1 eV, or by 0.3 for an early metal's d and 0.7 for a metal's p."}, "notes": ["Our DFT code projects the states on free atoms' orbitals, made orthogonal by Löwdin's method, and our own script averages over energy, so counts and shares are approximate.", "A shell's centre is the mean energy of the middle 80% of its filled states, over all its element's atoms, and its marks are the means around their 10% and 90% points. Its count includes its share of the bonds, so a formally empty shell has one too.", "Energies are from the Fermi level, and states are counted down to −12 eV. A shell may have gaps between its marks, so its centre is a mean and needn't be a level. Weight in a distant band can pull a mark far out, and the centre too.", "Densities of states are of both spins, and are converged to about 5%, except beside narrow peaks and in dips. Those at the Fermi level are averaged over about 0.1 eV, so beside a steep edge they take in its tail.", "The empty d shells of Sr and Ca are projected on for the shares, and not for the counts.", "The d shells of Sr and Ca are wide enough to take in part of the neighbours' states, so their weight at the Fermi level can be too high."], "caution": "Some of these results are doubtful; see the notes after them.", "structure": {"cell": {"a": 5.314, "c": 7.417}, "sites": [["Sr", "1a", 0, 0, 0], ["Ca", "1b", 0, 0, 0.5], ["Ca", "1c", 0.5, 0.5, 0], ["Ca", "1d", 0.5, 0.5, 0.5], ["Ag", "4i", 0, 0.5, 0.2663]], "relaxed_in": "r²SCAN", "starting_structure": "a calculated one from the Alexandria database"}, "values": {"filled_shells": {"Ag 4d": {"electrons_per_atom": 9.9, "centre_eV": -5.02, "lower_mark_eV": -5.3, "upper_mark_eV": -4.7}}, "states_at_the_fermi_level_per_eV_per_atom": 0.78, "mean_states_per_eV_per_atom_in_ranges_from_the_fermi_level": {"−1.5 to 0 eV": 0.34, "−0.3 to 0 eV": 0.67, "0 to 0.3 eV": 0.78, "0 to 1.5 eV": 0.62}, "shares_at_the_fermi_level_percent": {"Ca 3d": 39, "Sr 4d": 19, "Ag 4d": 2, "the rest": 40}, "states_at_the_fermi_level_per_eV_per_atom_of_its_element": {"Sr 4d": 1.17, "Ca 3d": 0.82, "Ag 4d": 0.032}}, "ground_state": {"method": "r²SCAN", "program": "our DFT code", "energy_above_hull_meV_per_atom": 45, "magnetic_order": "none"}, "notes_on_the_results": {"notes": ["Within 1.5 eV of the Fermi level the density of states, per eV and atom and averaged over about 0.1 eV, is highest (0.79) at +0.15 eV. Within 1.5 eV of the Fermi level it is lowest (0.20) at −1.25 eV.", "The rest of the states lies in shells that aren't named, such as most elements' outer s, or in no orbital, as between the atoms. At the Fermi level it is so large that the named shells are a poor description. Most metals' empty p shells aren't projected on, so their neighbours' counts and shares take in part of that weight.", "The remaining notes are on the crystal's structure and ground state.", "Another structure of this formula, one from the Materials Project in space group Pmm2, lies 34 meV per atom below the crystal."]}, "run_times": {"this_property": ["Our DFT code, r²SCAN single point with density of states, 2 runs (8 atoms, 245 k-points, 1,521-point k-mesh for the density of states): 12 s each on 16 vCPUs (AMD EPYC).", "Of these, the runs added for the analysis of the shells (methods run: r²SCAN) used 3.2 vCPU-minutes.", "Of these, the runs added for the analysis of the Fermi level (methods run: r²SCAN) used 3.2 vCPU-minutes.", "A calculation may also rest on runs that weren't added for it."]}}